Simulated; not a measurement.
{"formula": "In3AlSb4", "space_group": "P-43m", "property": "surface energy and band edges", "of": {"face": "(2 1 0)", "termination": "half a plane of In, with Sb at 0.65 Å beneath it as cut"}, "method": {"name": "r²SCAN+rVV10 on a slab, with HSE06 for the band edges that are marked so", "program": "dft", "known_error": "In our tests on ten faces, ionisation energies were on average 0.4 eV off in HSE06 and 0.8 in r²SCAN, and up to 1.1 and 1.7 too low (MgO), and seven faces' affinities 0.3 and 0.4 eV off on average, and up to 0.9 and 1.2; the surface energy is untested."}, "notes": ["The band edges are the crystal's own, and leave out the face's states in the gap.", "The cut leaves half of one plane on each side, and a face that ends in a whole plane can have very different values.", "The cut breaks 6.5 In–Sb (2.82 Å) and 2.2 Al–Sb (2.69 Å) bonds per nm², for the two new faces together.", "The slab is bare and stoichiometric. A learned potential (PET-OMat) chose its cut and starting positions, from which r²SCAN+rVV10 relaxed it, with its middle held. A reconstruction may have been missed.", "The remaining notes are on the crystal's structure and ground state.", "Without spin–orbit coupling, a narrow gap in r²SCAN+rVV10 of a compound of Sb, Te, Hg or Tl can be too wide as well as too narrow.", "With spin–orbit coupling a gap in r²SCAN+rVV10 is usually too narrow, so it needn't be nearer the real one than the gap without."], "caution": "Some of these results are doubtful; see the notes after them.", "values": {"surface_energy_J_per_m2": 0.8, "ionisation_energy_eV": 4.68, "electron_affinity_eV": 4.08, "ionisation_energy_hse06_eV": 4.78, "electron_affinity_hse06_eV": 3.93, "gap_at_face_eV": 0.24, "filled_surface_states_above_valence_top_eV": 0.35, "tensile_surface_stress_averaged_over_directions_N_per_m": 0.9, "outer_atoms_move_out_from_slab_middle_A": {"In": {"least": -1.22, "greatest": -0.83}}}, "structure": {"cell": {"a": 6.427}, "sites": [["In", "3c", 0, 0.5, 0.5], ["Al", "1a", 0, 0, 0], ["Sb", "4e", 0.2415, 0.2415, 0.2415]], "relaxed_in": "r²SCAN+rVV10", "starting_structure": "an ordered model of a disordered alloy, made by putting other elements into a structure from the Materials Project or the Crystallography Open Database and relaxing it with the learned potential PET-OMat", "slab": {"atoms": 96, "thickness_A": 17.2, "surface_cell": {"a": 12.85, "b": 14.37, "gamma": 90.0}}}, "ground_state": {"method": "r²SCAN+rVV10", "program": "dft", "energy_above_hull_meV_per_atom": 6, "magnetic_order": "none"}, "notes_on_the_results": {"notes": ["Relaxing forms new In–Al bonds of 2.86 Å.", "It moves In atoms by up to 1.7 Å, so the values are of a face that has rearranged, and may no longer end as it was cut.", "The values leave out spin–orbit coupling, which takes the crystal's gap from 0.59 to 0.38 eV, and can move both band edges.", "Another cut of this face gives 0.73 J/m², as the mean of its two sides.", "Another cut of this face gives 0.78 J/m², as the mean of its two sides.", "The remaining notes are on the crystal's structure and ground state.", "Another structure of this formula, one built by analogy with a form of In₃GaSb₄, in space group I-42m, lies 5 meV per atom below the crystal."]}, "run_times": {"this_property": ["The learned potential PET-OMat, first guess at the structure, which DFT may not use (8 atoms): 9 s on 4 vCPUs (AMD EPYC).", "The learned potential PET-OMat, screening and relaxations of candidate slabs, 4 runs (at most 128 atoms): from 39 s (1 face) to 3.3 min (9 faces) on 16 vCPUs, summing to 6.4 min.", "r²SCAN+rVV10 single point, 20 runs: from 15 s (24 atoms, 25 k-points, cell with vacuum) to 7.8 min (96 atoms, 20 k-points, cell with vacuum) on 16 vCPUs (AMD EPYC), summing to 36 min.", "r²SCAN+rVV10 single point, 10 runs: from 11 s (8 atoms, 160 k-points) to 79 s (8 atoms, 828 k-points) on 4 vCPUs (AMD EPYC), summing to 4.4 min.", "r²SCAN+rVV10 relaxation in a fixed cell, 11 runs (cell with vacuum): from 13 s (16 atoms, 16 k-points, 4 steps) to 7.0 min (96 atoms, 9 k-points, 6 steps) on 16 vCPUs, summing to 24 min.", "r²SCAN+rVV10 single point with band energies, 5 runs (cell with vacuum): from 20 s (24 atoms, 25 k-points, bands at 11 k-points) to 10 min (96 atoms, 20 k-points, bands at 14 k-points) on 16 vCPUs (AMD EPYC), summing to 19 min.", "r²SCAN+rVV10 single point with band energies, 2 runs (8 atoms, bands at 1 k-point): 6 s (54 k-points) and 7 s (5×5×5 k-mesh) on 4 vCPUs (AMD EPYC).", "HSE06 single point with band energies (8 atoms, 54 k-points, bands at 2 k-points): 41 s on 16 vCPUs (AMD EPYC).", "HSE06 single point, 3 runs (cell with vacuum): from 3.2 min (16 atoms, 9 k-points) to 26 min (32 atoms, 6 k-points) on 16 vCPUs (AMD EPYC), summing to 37 min.", "HSE06 single point, 2 runs (64 atoms, 4 k-points, cell with vacuum): 38 min to 2.4 h each on 32 vCPUs.", "Together these used 129 vCPU-hours.", "These runs were for 6 cuts of its faces together."]}}